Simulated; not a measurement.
{"formula": "ThRu3C", "space_group": "Pm-3m", "property": "band gap", "method": {"name": "HSE06, without phonons or spin–orbit coupling", "program": "dft", "known_error": "In our tests HSE06 closed several narrow gaps, of up to 0.3 eV, and an optical one of 0.75 eV. A zero can also be false where the real crystal has a lower symmetry."}, "values": {"band_gap_eV": 0.0, "band_gap_with_spin_orbit_eV": null}, "structure": {"cell": {"a": 4.21}, "sites": [["Th", "1a", 0, 0, 0], ["Ru", "3c", 0, 0.5, 0.5], ["C", "1b", 0.5, 0.5, 0.5]], "relaxed_in": "r²SCAN", "starting_structure": "a calculated one from the Materials Project"}, "ground_state": {"method": "r²SCAN", "program": "dft", "energy_above_hull_meV_per_atom": 0, "band_gap_eV": 0.0, "band_gap_with_spin_orbit_eV": 0.0, "magnetic_order": "none"}, "notes_on_the_results": {"notes": ["HSE06 with spin–orbit coupling wasn't run, since so plain a metal would have no gap with it either."]}, "run_times": {"this_property": ["HSE06 single point with band energies (5 atoms, 256 k-points, bands at 5 k-points): 52 s on 16 vCPUs (AMD EPYC)."]}}